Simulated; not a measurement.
{"formula": "Sr2SnO4", "space_group": "I4/mmm", "property": "lattice thermal conductivity", "of": {"temperature_K": 300}, "method": {"name": "harmonic phonons by finite displacements in r²SCAN", "program": "Our DFT code for the forces and phonopy 4.13 for the interpolation, with our own scripts for the force constants and sums", "known_error": "In our tests of r²SCAN, 11 of 136 crystals with a measured structure had an imaginary mode, and in 7 crystals whose lowest mode was at 20i to 73i cm⁻¹, VASP's lay within 9 cm⁻¹ of it."}, "notes": ["Wavevectors q are in the reciprocal axes of the conventional cell.", "The values leave out spin–orbit coupling.", "The remaining notes are on the crystal's structure and ground state.", "The gap in r²SCAN is typically 20 to 30% too narrow, by our tests."], "structure": {"cell": {"a": 4.057, "c": 12.622}, "sites": [["Sr", "4e", 0, 0, 0.3537], ["Sn", "2a", 0, 0, 0], ["O", "4c", 0, 0.5, 0], ["O", "4e", 0, 0, 0.1633]], "relaxed_in": "r²SCAN", "starting_structure": "a calculated one from the Materials Project"}, "values": {"conductivity_W_per_m_K": null}, "ground_state": {"method": "r²SCAN", "program": "our DFT code", "energy_above_hull_meV_per_atom": 6, "magnetic_order": "none"}, "notes_on_the_results": {"notes": ["No conductivity was calculated, since the Boltzmann equation needs every phonon to be real.", "There are imaginary modes at 2 of the 10 wavevectors that were calculated. The lowest calculated mode is 95i cm⁻¹ at q = (1/2, 1/2, 0). It has 84% of its kinetic energy on O and 16% on Sr. O moves furthest. So the crystal would distort at 0 K, unless zero-point motion prevents it. Heat can make such a structure stable, which harmonic phonons can't show.", "The remaining notes are on the crystal's structure and ground state.", "The crystal lies 6 meV per atom above another structure of this formula, one from the Materials Project in space group P4_2/ncm."]}, "run_times": {"this_property": ["Our DFT code, r²SCAN single point, 25 runs: from 7 s (7 atoms, 128 k-points) to 18 s (14 atoms, 64 k-points) on 4 vCPUs, summing to 5.9 min.", "Our DFT code, r²SCAN single point, 24 runs (28 atoms, 32 k-points): 9 to 15 s each on 16 vCPUs (AMD EPYC), summing to 4.6 min.", "Our DFT code, r²SCAN DFPT permittivity and Born charges with their ground state (7 atoms, 100 k-points, further k-points of its own for the field's response): 9 s on 4 vCPUs (AMD EPYC).", "phonopy, phonon spectrum and thermal properties from given force constants (7 atoms): 2 s on 4 vCPUs (AMD EPYC).", "phonopy, phonon density of states from given force constants (7 atoms): 2 s on 4 vCPUs (AMD EPYC).", "Together these used 98 vCPU-minutes."]}}